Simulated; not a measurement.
{"formula": "Ag2MnGaSe4", "space_group": "I-4", "property": "lattice thermal conductivity", "of": {"temperature_K": 300}, "method": {"name": "the phonons' Boltzmann equation with three-phonon, four-phonon and isotope scattering but none by electrons or spins, and wave-like tunnelling between branches, on forces from r²SCAN+rVV10", "program": "The DFT code, phono3py 4.13 and FourPhonon 1.3, with our own scripts for the force constants", "known_error": "In our test on six metals, against the lattice's part in published calculations that have the electrons' scattering, three came within 15% and three were about 2 to 4 times too high, and four carbides and nitrides that we checked for their high values were 4 to 9 times too high."}, "notes": ["The crystal is taken as perfectly ordered, and any mixing of its elements on one kind of site, as in a solid solution, would usually lower the conductivity, and greatly if their masses differ widely.", "The conductivity is a mean over directions, for the perfect lattice as it is at 0 K, whether or not that survives to this temperature.", "The force constants were fitted to the forces in 178 randomly displaced supercells, without the long-range forces of Born charges, which need a gap.", "The forces are those of the ferromagnetic state that was calculated, at 0 K. Heat that the spins carry is left out, and so is their scattering of phonons. That scattering would lower the lattice's part, above all where the spins are disordered.", "The strongest bonds set the cubic forces' share, which says little of a loosely held atom.", "The carriers' medians are weighted by the heat that each mode carries, and that of the free path needn't be the product of the other two. These medians follow whichever modes still carry the heat, so more scattering can raise them.", "Branches are counted from the lowest at each wavevector.", "The phonons' mesh has 1,210 wavevectors, and a listed mode's share of the heat is that of all its equivalent wavevectors together. The modes nearest Γ also stand for the longer waves that the mesh misses, so their shares, and those of the lowest frequencies, depend on the mesh. The four-phonon rates are sampled at random, so the lifetime and share of a mode that is scattered mostly that way can be far off.", "Tunnelling between branches is in the conductivity, and is left out of the shares of the heat and of the medians.", "An element's sites are numbered in the order in which the structure lists them.", "The heat capacity and the diffusivity too are the vibrations' alone.", "The supercells' electrons are smeared by 0.2 eV, which weakens any anomaly that comes from the Fermi surface.", "Wavevectors q are in the reciprocal axes of the conventional cell.", "The remaining notes are on the crystal's structure and ground state.", "Without a U, r²SCAN+rVV10 can turn an insulating sulfide or selenide with moments into a metal, as r²SCAN did GaV₄S₈ in our tests, though most such metals had no gap in HSE06 either.", "r²SCAN+rVV10 can give a metal moments that are too large, or that the real one lacks, and can choose the wrong order."], "caution": "Some of these results are doubtful; see the notes after them.", "structure": {"cell": {"a": 5.905, "c": 11.278}, "sites": [["Ag", "2a", 0, 0, 0], ["Ag", "2c", 0, 0.5, 0.25], ["Mn", "2b", 0, 0, 0.5], ["Ga", "2d", 0, 0.5, 0.75], ["Se", "8g", 0.2247, 0.2548, 0.6268]], "relaxed_in": "r²SCAN+rVV10", "starting_structure": "a calculated one from the Alexandria database"}, "values": {"conductivity_W_per_m_K": 1.0, "conductivity_by_axis_W_per_m_K": {"a": 1.0, "b": 1.0, "c": 1.0}, "isotopically_pure_conductivity_W_per_m_K": 1.0, "conductivity_in_100_nm_grains_W_per_m_K": 0.77, "conductivity_by_axis_within_one_100_nm_grain_W_per_m_K": {"a": 0.79, "b": 0.79, "c": 0.74}, "frequency_below_which_heat_is_carried_in_100_nm_grains_cm-1": {"50%": 29, "90%": 91}, "percent_of_heat_by_the_lowest_three_branches_in_100_nm_grains": 56, "lattice_thermal_diffusivity_mm2_per_s": 0.64, "isochoric_heat_capacity_MJ_per_m3_K": 1.61, "heat_carriers": {"median_free_path_nm": 21, "median_speed_km_per_s": 1.4, "median_lifetime_ps": 13, "percent_of_heat_capacity_that_carries_half_the_heat": 0.81}, "frequency_below_which_heat_is_carried_cm-1": {"50%": 23, "90%": 85}, "percent_of_heat_by_frequency_cm-1": {"0 to 10": 14, "10 to 20": 26, "20 to 30": 22, "30 to 40": 7, "40 to 50": 9, "50 to 60": 5, "60 to 70": 3, "70 to 80": 2, "80 to 90": 4, "90 to 100": 3, "over 100": 4}, "percent_of_heat_by_branch": {"1": 26, "2": 26, "3": 14, "4": 2, "5": 10, "6": 4, "7 to 24": 17}, "modes_that_carry_the_most_heat": [{"branch": 3, "at": "q = (0, 0, 1/5)", "equivalent_wavevectors": 2, "frequency_cm-1": 20, "speed_km_per_s": 3.3, "lifetime_ps": 68, "percent_of_heat": 5.8}, {"branch": 2, "at": "q = (1/11, 0, 0)", "equivalent_wavevectors": 4, "frequency_cm-1": 9, "speed_km_per_s": 1.7, "lifetime_ps": 140, "percent_of_heat": 5.3}, {"branch": 3, "at": "q = (1/11, 0, 0)", "equivalent_wavevectors": 4, "frequency_cm-1": 18, "speed_km_per_s": 3.5, "lifetime_ps": 21, "percent_of_heat": 3.4}, {"branch": 1, "at": "q = (1/11, 0, 1/5)", "equivalent_wavevectors": 8, "frequency_cm-1": 9, "speed_km_per_s": 1.1, "lifetime_ps": 92, "percent_of_heat": 2.9}, {"branch": 2, "at": "q = (1/11, 0, 1/5)", "equivalent_wavevectors": 8, "frequency_cm-1": 13, "speed_km_per_s": 1.6, "lifetime_ps": 44, "percent_of_heat": 2.8}, {"branch": 1, "at": "q = (1/11, 0, 0)", "equivalent_wavevectors": 4, "frequency_cm-1": 8, "speed_km_per_s": 1.6, "lifetime_ps": 82, "percent_of_heat": 2.7}, {"branch": 2, "at": "q = (1/11, 1/11, 1/5)", "equivalent_wavevectors": 8, "frequency_cm-1": 12, "speed_km_per_s": 1.4, "lifetime_ps": 48, "percent_of_heat": 1.9}, {"branch": 3, "at": "q = (1/11, 0, 1/5)", "equivalent_wavevectors": 8, "frequency_cm-1": 27, "speed_km_per_s": 2.9, "lifetime_ps": 9.2, "percent_of_heat": 1.9}], "heat_capacity_weighted_anharmonic_linewidth_percent_of_frequency": 4.4, "cubic_forces_at_classical_thermal_displacements_percent_of_harmonic": 25, "four_phonon_percent_of_heat_carrying_phonons_scattering": 30, "tunnelling_percent_of_conductivity": 11}, "ground_state": {"method": "r²SCAN+rVV10", "program": "dft", "energy_above_hull_meV_per_atom": 54, "magnetic_order": "ferromagnetic"}, "notes_on_the_results": {"notes": ["In r²SCAN+rVV10 the crystal has no gap, or one of under 0.1 eV. Heat that electrons carry, which is most of a good metal's, is left out, and so is their scattering of phonons. In our test, InAs, InSb and black phosphorus, whose calculated gaps are under 0.1 eV, came within 13% of their measured conductivities. Cu, TiC and θ-TaN came within 15% of the lattice's part in published calculations that have that scattering, but W was 4 times as high. Al was about 2 to 3.5 times as high as published even without it. TiN, HfN, TaC and NbC, which were checked for their high values, were 4 to 9 times as high as published lattice parts.", "The conductivity would be 47% higher without four-phonon scattering, and 1% lower in the relaxation-time approximation.", "Our own correction for the longest sound waves, which phono3py's mesh samples poorly, gives 12% of the conductivity.", "The grains' walls are taken to scatter every phonon. The conductivity in grains includes 0.11 W/(m K) of tunnelling, which was calculated again with the walls' scattering added to the modes' widths. The values by axis within one grain include tunnelling.", "Tunnelling isn't calculated again for the mean values without four-phonon scattering and with one isotope of each element, but is held at 0.11 W/(m K).", "By the fitted force constants, the lowest optical mode at Γ is 31 cm⁻¹, moving the atoms mostly perpendicular to c, with 62% of its kinetic energy on Ag (33% on Ag2 and 29% on Ag1) and 33% on Se; and the lowest mode of the waves that double the cell, at q = (1/2, 0, 1/2), is 27 cm⁻¹, with 42% of its kinetic energy on Ag (23% on Ag1 and 19% on Ag2) and 41% on Se. Under 40 cm⁻¹ the fit can be off by tens of cm⁻¹, and can hide a weak instability. A mode can be low because its atoms are heavy, so these shares needn't show which atom is held most loosely.", "At 300 K its phonons are strongly damped. Heat then also shifts their frequencies, which is left out, and can change the value by a third or more.", "A separate calculation of its harmonic spectrum, by frozen waves, found no imaginary mode at its own wavevectors.", "The remaining notes are on the crystal's structure and ground state.", "The Mn ions lie on a symmetry axis and, by a rough count from the net moment, may have their d level partly filled. Uniform strains that split it led to no clearly lower state, but no run started from a Jahn–Teller distortion that alternates from ion to ion. So r²SCAN+rVV10 could have missed a gap that needs such a distortion, or an order of the orbitals or charges."]}, "run_times": {"this_property": ["Drawing of randomly displaced supercells: 2 s on 4 vCPUs (AMD EPYC).", "r²SCAN+rVV10 single point, 182 runs (spin-polarised): from 27 s (24 atoms, 40 k-points) to 2.6 min (40 atoms, 30 k-points) on 16 vCPUs, summing to 2.8 h.", "phono3py and FourPhonon, phonon Boltzmann transport with three-phonon scattering and randomly sampled four-phonon processes, after a fit of force constants to given forces (8 atoms, 1,210 three-phonon q-points): 2.7 min on 16 vCPUs (Intel Xeon).", "Together these used 45 vCPU-hours."]}}